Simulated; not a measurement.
{"formula": "BaAg(SO4)2", "space_group": "P-1", "property": "effective masses", "method": {"name": "r²SCAN without spin–orbit coupling or phonons, as the bare bands' conductivity masses, averaged over each edge's carriers at 300 K", "program": "The DFT code and BoltzTraP2 26.3.1"}, "notes": ["A carrier's mass is the harmonic mean over directions.", "The distance to the next band is the least at one k-point, among the states within 0.1 eV of the edge.", "The moments are held in their order, which a real crystal may have lost at 300 K. Another order, even of nearly the same energy, can halve or double a heavy mass.", "Values are capped at 50 mₑ. A heavier mass is only rough, and the interpolation's noise can make it far too light.", "The remaining notes are on the crystal's structure and ground state.", "r²SCAN can choose the wrong magnetic order, or give one to a crystal that really has none."], "caution": "Some of these results are doubtful; see the notes after them.", "structure": {"cell": {"a": 4.922, "b": 5.02, "c": 7.963, "alpha": 87.28, "beta": 72.91, "gamma": 61.12}, "sites": [["Ag", "1a", 0, 0, 0], ["Ba", "1g", 0, 0.5, 0.5], ["S", "2i", 0.4781, 0.7736, 0.2454], ["O", "2i", 0.1926, 0.2509, 0.815], ["O", "2i", 0.2431, 0.0442, 0.179], ["O", "2i", 0.3629, 0.8302, 0.4418], ["O", "2i", 0.4929, 0.4916, 0.1918]], "relaxed_in": "r²SCAN", "starting_structure": "a calculated one from the Alexandria database"}, "values": {"electron_mass_mₑ": 14, "electron_masses_by_direction_mₑ": {"at 8° from a": 7.9, "at 18° from c": 15, "at 16° from the normal to the ac plane": "over 50"}, "electron_density_of_states_mass_mₑ": 10, "effective_density_of_conduction_states_at_300_K_per_cm3": 8.3e+20, "distance_to_the_next_conduction_band_of_its_spin_eV": 4.66, "hole_mass_mₑ": 7.1, "hole_masses_by_direction_mₑ": {"at 25° from [1−10]": 5.5, "at 30° from the normal to the bc plane": 6.2, "at 2° from [011]": 13}, "hole_density_of_states_mass_mₑ": 7.5, "effective_density_of_valence_states_at_300_K_per_cm3": 5.2e+20, "distance_to_the_next_valence_band_of_its_spin_eV": 0.01}, "ground_state": {"method": "r²SCAN", "program": "dft", "energy_above_hull_meV_per_atom": 25, "magnetic_order": "antiferromagnetic"}, "notes_on_the_results": {"notes": ["Electrons: 7.92 mₑ at 8° from a, 14.7 at 18° from c and 76 at 16° from the normal to the ac plane, with a harmonic mean of 14.4. Their density-of-states mass, with all bands and valleys, is 10.3 mₑ. At the edge's own wavevector, the next band of its spin lies 5.85 eV higher. Among the states within 0.1 eV of the edge, that vertical distance falls to about 4.66 eV.", "The gap of these bands, 0.80 eV, is well under HSE06's, 2.12, so their edges may be other states than the real ones, or have other shapes.", "The magnetic cell is twice as large as the crystal's primitive cell. That folds the bands, so the next band can be the same one, brought from another wavevector.", "The remaining notes are on the crystal's structure and ground state.", "The crystal's relaxation began in space group R-3 with 12 atoms in the primitive cell, and didn't keep that symmetry.", "Without a U, the gap in r²SCAN of a compound with moments on an open d shell can be several times too narrow."], "on_the_method": {"known_error": "We have no test on magnets or on bands as narrow as its electrons' and holes', whose masses depend strongly on the functional, and whose real carriers often hop as small polarons."}}, "run_times": {"this_property": ["r²SCAN single point with band energies, 4 runs (24 atoms, 128 k-points, spin-polarised): from 37 s (bands at 82 k-points) to 78 s (bands at 320 k-points) on 16 vCPUs (AMD EPYC), summing to 3.7 min.", "BoltzTraP2, band interpolation and Boltzmann transport (24 atoms, 8 bands, 351 irreducible k-points): 5 s on 4 vCPUs (AMD EPYC).", "Together these used 60 vCPU-minutes."]}}